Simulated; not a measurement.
{"series": "Capture at the levels of C_N in orthorhombic Si₂N₂O", "what_changes": "the charge", "about": "These values are gathered from the members' own records, and the series may have further members that aren't given here. A pair of members is compared in the methods that have both. The methods disagree on it if two put it in opposite orders, each by more than any stated margin, and it's otherwise too close to tell if one is within that margin. Signs are counted likewise. A percentage is null where the mean size is within the margin. Agreement between methods doesn't show that they're right.", "quantities": [{"quantity": "the level above the valence band, in eV", "methods_and_checks": ["DFT, in supercells of 120 to 224 sites, with the screened hybrid HSE06, r²SCAN with 1/ε∞ of exact exchange (DD-r²SCAN), the middle-range hybrid HISS and plain r²SCAN. Each has its own band edges and its own curves, along the line between the two charges' minima. A small v is a vacancy. HSE06's levels passed their lab check, missing 55 measured ones, mostly in Si, Ge and GaN, by 0.13 eV on average (10% of the gap), while HISS's and r²SCAN's failed it. HSE06's differences within a host missed by 0.14 eV, nearly their own mean size, its only three in oxides were about 0.4 eV too shallow, and no gate oxide or silicon nitride was checked."], "members": [{"member": "(+1/0)", "note": "Its own record has further notes. It's outside the gap in r²SCAN.", "HSE06": 0.11, "DD-r²SCAN": 0.7, "HISS": 0.41, "r²SCAN": -0.35}, {"member": "(0/-1)", "HSE06": 2.66, "DD-r²SCAN": 3.65, "HISS": 3.27, "r²SCAN": 2.06}], "agreement": {"margin": 0.03, "all methods": {"on_each_pair's_order": {"disagree": 0}}, "DD-r²SCAN against HSE06": {"on_each_member's_sign": {"agree": 2, "disagree": 0}, "on_each_pair's_order": {"disagree": 0}, "mean_difference": 0.79, "mean_absolute_difference_as_percent_of_the_mean_size": 57.0, "mean_absolute_difference_in_changes_between_members_as_percent_of_their_mean_size": 15.7}, "HISS against HSE06": {"on_each_member's_sign": {"agree": 2, "disagree": 0}, "on_each_pair's_order": {"disagree": 0}, "mean_difference": 0.455, "mean_absolute_difference_as_percent_of_the_mean_size": 32.9, "mean_absolute_difference_in_changes_between_members_as_percent_of_their_mean_size": 12.2}, "r²SCAN against HSE06": {"on_each_pair's_order": {"disagree": 0}, "mean_difference": -0.53, "mean_absolute_difference_as_percent_of_the_mean_size": 38.3, "mean_absolute_difference_in_changes_between_members_as_percent_of_their_mean_size": 5.5}}}, {"quantity": "the mean of the two charges' relaxation energies, in eV", "methods_and_checks": ["DFT, in supercells of 120 to 224 sites, with the screened hybrid HSE06, r²SCAN with 1/ε∞ of exact exchange (DD-r²SCAN), the middle-range hybrid HISS and plain r²SCAN. Each has its own band edges and its own curves, along the line between the two charges' minima. A small v is a vacancy. These missed their lab check: 20 in HSE06, mostly in GaN, were too large by 0.17 eV on average (53% of their mean), as an offset and not a factor, though changes within a host were good to 28%."], "members": [{"member": "(+1/0)", "note": "Its own record has further notes.", "HSE06": 0.73, "HISS": 0.9, "r²SCAN": 0.51}, {"member": "(0/-1)", "HSE06": 0.97, "DD-r²SCAN": 1.01, "HISS": 1.02, "r²SCAN": 0.93}]}, {"quantity": "the classical barrier to capturing a hole, in eV, where the level is in the gap and the curves give one under 2.5", "methods_and_checks": ["DFT, in supercells of 120 to 224 sites, with the screened hybrid HSE06, r²SCAN with 1/ε∞ of exact exchange (DD-r²SCAN), the middle-range hybrid HISS and plain r²SCAN. Each has its own band edges and its own curves, along the line between the two charges' minima. A small v is a vacancy. These missed their lab check: half of 16 in HSE06 were 0.12 to 2.3 eV where the measured activation energy is under 0.09, so a high one doesn't show that the real capture is slow."], "members": [{"member": "(+1/0)", "note": "Its own record has further notes.", "DD-r²SCAN": 0.0, "HISS": 0.06}, {"member": "(0/-1)", "note": "r²SCAN's rests on an extended curve."}]}]}